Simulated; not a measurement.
{"formula": "Ag4Te", "space_group": "I4/m", "property": "optical response and colour of a metal", "method": {"name": "r²SCAN", "program": "dft", "known_error": "In our tests on 21 metals, its reflectance near 633 nm missed the measured one by 4 percentage points in the median, but by 19 to 28 in copper, TiN and AuAl₂, and in an earlier test by 38 in VN."}, "notes": ["The spectrum is that of independent particles, without local fields or spin–orbit coupling. The free electrons' damping isn't calculated, but taken as 0.1 eV. The transitions between bands are smeared by 0.1 eV, and their lifetimes, which would smooth peaks and dips, are left out.", "A reflectance is a flat surface's at normal incidence, and the colour is that of its mirror reflection in daylight. They and ε are means over polarisations. The film is free-standing and has that mean ε, and the sunlight is AM1.5G. The sphere is far smaller than the wavelength, and a value for a range is a mean over photon energy. The dip is the lowest clear local minimum from 390 to 750 nm, and its place is only rough.", "r²SCAN puts the filled d bands of Ag too high, so any transitions from them begin too low, in a true metal by some tenths of an eV.", "The lowest plasmon is taken as the first energy at which ε₁ rises through zero with an ε₂ under 2, or under 5 if that zero is sharp. The strongest peak of energy loss can lie far higher. Over 8 eV ε₁ often grazes zero, so the plasmon can be many eV wide, and another zero could have counted. Its energy hasn't been tested against measurement."], "values": {"unscreened_plasma_energy_of_free_electrons_eV": 3.43, "least_unscreened_plasma_energy_over_polarisations_eV": 2.91, "polarisation_of_plasmon_and_onset": "across c", "lowest_plasmon_eV": 10.48, "interband_onset_eV": null, "reflectance_percent": {"450 nm": 54, "550 nm": 55, "633 nm": 50, "650 nm": 49}, "permittivity_at_633_nm": {"ε1": 4.6, "ε2": 19}, "dip_in_reflectance": {"wavelength_nm": 390, "reflectance_percent": 45}, "interband_ε2": {"0.5 eV": 27, "0.75 eV": 36, "1 eV": 36, "1.25 eV": 29, "1.5 eV": 21, "2 eV": 20, "3 eV": 11, "5 eV": 6.8}, "colour_CIELAB": {"L*": 78, "a*": -4, "b*": 1, "C*": 4}, "sunlight_absorbed_by_an_opaque_piece_percent": 45, "daylight_through_a_10_nm_film_percent": 22, "width_of_hyperbolic_range_eV": 0.0, "absorption_of_a_small_sphere_in_water_um2_per_um3": {"400 to 700 nm": 17, "700 to 1350 nm": 5.6}, "mean_interband_ε2_from_800_to_2500_nm": 31}, "structure": {"cell": {"a": 6.913, "c": 4.147}, "sites": [["Ag", "8h", 0.1854, 0.405, 0], ["Te", "2a", 0, 0, 0]], "relaxed_in": "r²SCAN", "starting_structure": "a calculated one from the Alexandria database"}, "ground_state": {"method": "r²SCAN", "program": "dft", "energy_above_hull_meV_per_atom": 98, "magnetic_order": "none"}, "notes_on_the_results": {"notes": ["The free electrons' plasma energy is 3.43 eV (3.7 across c and 2.9 along c). The plasmon is given for light polarised across c, where the crystal conducts best. That polarisation's ε₁ first rises through zero at 0.56 eV, but with an ε₂ of 40 that is too damped to count as a plasmon. The lowest zero that is sharp, or has little loss, is the plasmon at 10.48 eV.", "Up to 8 eV, the mean ε₂ of the transitions between bands has a local peak of 40 at 0.9 eV. For light polarised across c, the ε₂ of the transitions between bands is already over 1 at 0.3 eV, the lowest energy that is looked at, so no onset is given. A clear window, in which it stays under 1 just above the plasmon, is looked for only where the plasmon lies under 5 eV.", "At 633 nm, depending on the polarisation, it reflects 51% across c and 46% along c, a contrast of 5 points.", "The absorption of a small sphere of it in water has no strong, clear peak between 0.5 and 5 eV, but rises to 74 μm² per μm³ by 5 eV. The sphere's plasmon needs ε₁ near −3.5 and a small ε₂.", "From 0.93 eV to 1.75 eV, ε₁ is negative for one polarisation and positive for another, and that is the widest of several such stretches. But to count as hyperbolic it has to be larger in size than ε₂ in both, and no such range is 0.05 eV wide. Within that stretch it comes nearest at 1.45 eV, where ε is −4.5 + 24i across c and 3.8 + 20i along c."]}, "run_times": {"this_property": ["r²SCAN single point with independent-particle optics (5 atoms, 768 k-points, 384-point k-mesh for the optics, 77 bands, k·p interpolation between the k-points): 43 s on 4 vCPUs (AMD EPYC)."]}}